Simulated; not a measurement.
{"step": "AlBrCl3* → AlBrCl2* + Cl*", "face": "Al₃Ta(110)", "about": "Part of a network of reactions for the thermal atomic layer deposition of Al3Ta on itself. The slab was cut from the crystal at rev-vdW-DF2's lattice (a = 3.846, c = 8.550 Å), and is 8.1 Å thick, with its lowest 57% of atoms held and Al outermost. In rev-vdW-DF2 it had the lowest surface energy of 23 endings of 9 low-index faces that aren't polar, each in its smallest cell, at chemical potentials midway between those of the film's equilibria with its two neighbouring solids. In rev-vdW-DF2's tests of this slab with Cl, CO and an adatom, a finer k-mesh than the energies' moved an energy of adsorption by up to 0.01 eV (0.7%), a wider cell (where the site was the same) by 0.01 eV (0.6%), and more held layers by 0.04 eV (2.3%), where the percentages are of those energies' mean size.", "method": "Plane-wave PAW DFT in our DFT code. rev-vdW-DF2 made the structures and vibrations, from starts that learned potentials proposed, and r²SCAN+rVV10, optB88-vdW and RPBE are single points on those structures. optB88-vdW is close kin to rev-vdW-DF2, so their agreement shows little, and RPBE has no dispersion, so it binds large fragments too weakly. A star marks what is adsorbed. Each fragment is alone in its cell on a clean face, where a film that grows is crowded and rough. Energies are electronic, with no zero-point energy unless they say so. The slab is Al66Ta18, with its lowest 48 atoms held, in a cell of 1.40 nm² by 25 Å, with a dipole correction. Its k-mesh is 2×2 shifted for structures and 3×3 for energies, which are extrapolated from a Gaussian smearing of 0.2 eV. Each energy had a search for lower electronic states. rev-vdW-DF2's also tested for a magnet, and the other methods have spin only where it found one. Wavenumbers are with the slab held still, so by the reduced mass the stretch of a bond to one of its atoms is too low, by up to about half where that atom is much the lighter. Reactants and products are each at their lowest found, and apart, from runs that aren't among those timed here. Atoms count as bonded within 1.22 times the sum of their covalent radii plus 0.1 Å, and hollows of different stacking aren't told apart.", "search": "The learned potential PET-MAD began 18 scans and 40 guesses with the bonds half made, and refined the lowest, which it also tried at 24 other places. Another learned potential climbed from 32 copies of the lowest tops. DFT tried 2 of the lowest paths, and a lower one may exist. Moves between sites and conformers are taken to be faster than the step. One calculator jumped between all these structures, which is the likely cause of any warning on its trajectory's energy.", "known_errors": ["Against 15 barriers of small molecules on Ru, Rh, Ir and NiAl, derived from measurements (three are those of functionals that match molecular beams, one of them RPBE), the mean absolute error was 0.41 eV (46% of the mean size) in rev-vdW-DF2, 0.50 (55%) in r²SCAN+rVV10, 0.35 (39%) in optB88-vdW and 0.16 (18%) in RPBE. On average rev-vdW-DF2 put the 7 from the gas 0.56 eV (77%) too low, the 5 splittings on the surface 0.29 eV (31%) too low and the 3 recombinations 0.28 eV (22%) too high. In rev-vdW-DF2, 29 differences between them of over 0.2 eV (0.87 on average) were 58% off, and 86% had the right sign. So rev-vdW-DF2 missed our pass mark (0.2 eV and 25%, with differences under 50% off and 85% right in sign). RPBE met it. Trends between faces are barely tested. No measured case had a halogen, a precursor or a large ligand, or was on Mo or a silicide.", "In all 26 whole reactions that were checked against tabulated enthalpies (of metal halides, carbonyls and RuO₄), all four methods put the way from the gaseous precursor to the film too far uphill, by a mean 1.6 to 1.9 eV a molecule (47% to 57% of the mean size). Their spread doesn't show this error, and how it's shared among the steps is unknown.", "A random 162 steps were searched again on PET-MAD alone, about three times as hard and from another seed. In rev-vdW-DF2 its top was over 0.1 eV lower (about 14% of a typical barrier) in 24, and that much higher in 11. Only 10 of the lower ones were converged saddles that lead to the products, and those were at most 0.5 eV lower.", "As a test of the program alone, VASP made r²SCAN+rVV10 single points on the same structures for 1099 steps of smaller fragments without spin. Its barriers differed from our DFT code's by a mean 0.004 eV (0.6% of their mean size), and by at most 0.03."], "outcome": "The top is a saddle that was converged on DFT's forces, with a negative curvature along its mode. DFT relaxations from its two sides gave the structures before and after it. Those could stop at 0.05 eV/Å, so either may be a shelf and no true minimum.", "top_above_the_reactants_eV": {"rev-vdW-DF2": 0.04, "r²SCAN+rVV10": 0.04, "optB88-vdW": 0.03, "RPBE": 0.01, "range": "0.03 eV, of values near zero (0.01 eV without RPBE)"}, "reaction_energy_eV": {"rev-vdW-DF2": -0.18, "r²SCAN+rVV10": -0.2, "optB88-vdW": -0.21, "RPBE": -0.34, "range": "0.16 eV, 69% of their mean size (0.03 eV without RPBE)", "signs": "agree"}, "rates": {"about": "By transition-state theory, at kT/h over the highest in free energy of the top and the two sides, with no tunnelling, diffusion or count of equivalent paths. Where two fragments meet, a constant is per site, and is to be multiplied by both coverages. The adsorbate's atoms vibrate harmonically on a rigid slab, with imaginary modes and those under 50 cm⁻¹ raised to that, which understates the entropy of what is loosely bound.", "°C": [200, 300, 400], "forward": {"rev-vdW-DF2_zero_point_change_to_the_top_eV": 0.0, "rev-vdW-DF2_prefactor_over_the_top_at_300_°C_per_s": "2.3e+12", "log10_rate_constant_per_s": {"rev-vdW-DF2": [12.0, 12.1, 12.1], "r²SCAN+rVV10": [12.0, 12.0, 12.1], "optB88-vdW": [12.1, 12.2, 12.2], "RPBE": [12.2, 12.3, 12.3], "range": [0.2, 0.3, 0.2], "range_without_RPBE": [0.1, 0.2, 0.1]}}, "backward": {"rev-vdW-DF2_zero_point_change_to_the_top_eV": 0.0, "rev-vdW-DF2_prefactor_over_the_top_at_300_°C_per_s": "8.9e+11", "log10_rate_constant_per_s": {"rev-vdW-DF2": [9.7, 10.1, 10.4], "r²SCAN+rVV10": [9.4, 9.9, 10.2], "optB88-vdW": [9.5, 9.9, 10.2], "RPBE": [8.2, 8.8, 9.3], "range": [1.5, 1.3, 1.1], "range_without_RPBE": [0.3, 0.2, 0.2]}}}, "in_rev-vdW-DF2": {"apart": {"AlBrCl3*": "Al to 4 Al and 1 Ta; Br to 1 Al; Cl to 1 Al (×3)", "AlBrCl2*": "Al to 4 Al and 1 Ta; Cl to 1 Al (×2)", "Cl*": "Cl to 2 Al"}, "along_the_path": {"before": {"eV_against_the_top_on_the_structures_mesh": -0.03, "parting_Al1–Cl5_Å": 2.48, "bonded": "Al to 4 Al and 1 Ta; Br to 1 Al; Cl to 1 Al (×3)"}, "top": {"eV_against_the_top_on_the_structures_mesh": 0.0, "parting_Al1–Cl5_Å": 2.97, "bonded": "Al to 4 Al and 1 Ta; Br to 1 Al; Cl to 1 Al (×3)"}, "after": {"eV_against_the_top_on_the_structures_mesh": -0.13, "parting_Al1–Cl5_Å": 3.69, "bonded": "Al to 4 Al and 1 Ta; Br to 1 Al; Cl to 1 Al (×2); Cl to 2 Al"}}, "at_the_top": {"bonds_to_the_slab_Å": {"Al1–Ta(s)": [2.72], "Al1–Al(s)": [2.88, 2.93, 2.96, 3.05], "Br2–Al(s)": [2.62], "Cl3–Al(s)": [2.35], "Cl4–Al(s)": [2.44], "Cl5–Al(s)": [2.25]}, "own_bonds_Å": {"Al1–Br2": 2.49, "Al1–Cl3": 2.41, "Al1–Cl4": 2.31}, "bader_charge_e": -1.88, "bader_charges_e": {"Al1": 1.43, "Br2": -0.78, "Cl3": -0.86, "Cl4": -0.85, "Cl5": -0.82}, "work_function_eV": {"clean": 4.01, "with_it": 4.62}, "d_band_centre_of_the_bonded_atoms_when_clean_eV": 0.47, "largest_move_of_a_slab_atom_Å": 0.13, "wavenumbers_cm-1": "42i 40 54 76 95 113 142 150 162 172 191 241 264 305 351", "structure_Å": "Al1 0.00 0.00 1.52; Br2 1.73 1.42 2.61; Cl3 -1.57 1.63 2.35; Cl4 -1.26 -1.68 2.48; Cl5 1.98 -2.07 2.31; Ta(s) 0.12 -0.06 -1.20; Al(s) 1.53 -2.23 0.11; Al(s) -1.29 2.12 0.06; Al(s) -1.29 -2.21 0.09; Al(s) 1.53 2.09 0.08"}}, "run_times": ["a search for a fragment's poses with the learned potential PET-MAD (89 atoms): 777 s on 16 vCPUs (Intel Xeon).", "a search for a step's saddles with the learned potential PET-MAD (89 atoms): 587 s on 16 vCPUs (AMD EPYC).", "rev-vdW-DF2 search for a saddle and its ends in our DFT code, with the learned potential PET-MAD choosing the steps, 3 runs (89 atoms): 213 to 299 s each on 16 vCPUs (AMD EPYC, Intel Xeon).", "rev-vdW-DF2 relaxation of a slab in our DFT code (84 atoms): 35 s on 16 vCPUs (AMD EPYC).", "rev-vdW-DF2 single point on a slab in our DFT code, with a search for lower electronic states, 3 runs (84 to 89 atoms): 18 to 434 s each on 16 vCPUs (AMD EPYC, Intel Xeon).", "r²SCAN+rVV10 single point on a slab in our DFT code, with a search for lower electronic states, 2 runs (84 to 89 atoms): 126 to 258 s each on 16 vCPUs (AMD EPYC, Intel Xeon).", "optB88-vdW single point on a slab in our DFT code, with a search for lower electronic states, 2 runs (84 to 89 atoms): 29 to 48 s each on 16 vCPUs (AMD EPYC).", "RPBE single point on a slab in our DFT code, with a search for lower electronic states, 2 runs (84 to 89 atoms): 28 to 35 s each on 16 vCPUs (AMD EPYC).", "searches for saddles and their ends with a learned potential, and not DFT (89 atoms): 22 s on one shared H100.", "rev-vdW-DF2 force constants of an adsorbate by finite differences in our DFT code (89 atoms): 1,397 s on 16 vCPUs (Intel Xeon)."]}